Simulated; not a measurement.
{"formula": "V2Pd9Zn", "space_group": "P4/mmm", "property": "orbital make-up of the electronic states", "method": {"name": "r²SCAN, with Löwdin's projections of the states", "program": "our DFT code", "known_error": "In our tests on 61 crystals, our DFT code and VASP agreed within 0.05 eV on a centre and 1 point on a share nine times in ten, but another choice of orbitals often changes a share by 10 to 60% of itself, and typically moves a centre by 0.1 eV, or by 0.3 for an early metal's d and 0.7 for a metal's p."}, "notes": ["Our DFT code projects the states on free atoms' orbitals, made orthogonal by Löwdin's method, and our own script averages over energy, so counts and shares are approximate.", "A shell's centre is the mean energy of the middle 80% of its filled states, over all its element's atoms, and its marks are the means around their 10% and 90% points. Its count includes its share of the bonds, so a formally empty shell has one too.", "In our tests against measurement (in arXiv:1505.05245 and arXiv:2007.11150), r²SCAN put the d states of Zn and Cd 1.6 to 3.2 eV too high.", "Energies are from the Fermi level, and states are counted down to −12 eV, or −17 for V 3d and Zn 3d. A shell may have gaps between its marks, so its centre is a mean and needn't be a level. Weight in a distant band can pull a mark far out, and the centre too.", "Densities of states are of both spins, and are converged to about 5%, except beside narrow peaks and in dips. Those at the Fermi level are averaged over about 0.1 eV, so beside a steep edge they take in its tail.", "The rest of the states lies in shells that aren't named, such as most elements' outer s, or in no orbital, as between the atoms. Most metals' empty p shells aren't projected on, so their neighbours' counts and shares take in part of that weight.", "The remaining notes are on the crystal's structure and ground state.", "r²SCAN can give a metal moments that are too large, or that the real one lacks, and can choose the wrong order."], "structure": {"cell": {"a": 3.858, "c": 11.705}, "sites": [["V", "2g", 0, 0, 0.3274], ["Pd", "1c", 0.5, 0.5, 0], ["Pd", "2e", 0, 0.5, 0.5], ["Pd", "2h", 0.5, 0.5, 0.3353], ["Pd", "4i", 0, 0.5, 0.1703], ["Zn", "1a", 0, 0, 0]], "relaxed_in": "r²SCAN", "starting_structure": "a calculated one from the Alexandria database"}, "values": {"filled_shells": {"V 3d": {"electrons_per_atom": 3.7, "centre_eV": -2.04, "lower_mark_eV": -4.7, "upper_mark_eV": -0.2}, "Pd 4d": {"electrons_per_atom": 9.3, "centre_eV": -2.96, "lower_mark_eV": -4.9, "upper_mark_eV": -0.9}, "Zn 3d": {"electrons_per_atom": 10.0, "centre_eV": -6.97, "lower_mark_eV": -7.1, "upper_mark_eV": -6.4}}, "states_at_the_fermi_level_per_eV_per_atom": 0.79, "mean_states_per_eV_per_atom_in_ranges_from_the_fermi_level": {"−1.5 to 0 eV": 1.11, "−0.3 to 0 eV": 1.07, "0 to 0.3 eV": 0.58, "0 to 1.5 eV": 0.62}, "shares_at_the_fermi_level_percent": {"Pd 4d": 59, "V 3d": 31, "the rest": 10}, "states_at_the_fermi_level_per_eV_per_atom_of_its_element": {"V 3d": 1.46, "Pd 4d": 0.63, "Zn 3d": 0.008}}, "ground_state": {"method": "r²SCAN", "program": "our DFT code", "energy_above_hull_meV_per_atom": 2, "magnetic_order": "antiferromagnetic"}, "notes_on_the_results": {"notes": ["Within 1.5 eV of the Fermi level the density of states, per eV and atom and averaged over about 0.1 eV, is highest (1.56) at the lower end of that range. Within 1.5 eV of the Fermi level it is lowest (0.47) at +0.65 eV."]}, "run_times": {"this_property": ["Our DFT code, r²SCAN single point with density of states (24 atoms, 147 k-points, 864-point k-mesh for the density of states, spin-polarised): 1.8 min on 16 vCPUs (AMD EPYC)."]}}